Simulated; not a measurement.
{"formula": "Cs2GeH4", "space_group": "P2_1/m", "property": "refractive index and optical absorption", "method": {"name": "r²SCAN+rVV10 by independent particles, moved to HSE06's gap, without excitons, local fields, phonons or spin–orbit coupling", "program": "dft", "known_error": "In our tests on 54 crystals with direct gaps over 1.2 eV, it missed the refractive index measured below the gap by 3% on average, while Abbe numbers were about a quarter too high, and absorption near the edge was often only half the measured."}, "notes": ["The onsets share the error of HSE06's gap. In our tests on 150 semiconductors to which it gave 1 to 4 eV, HSE06 missed the measured gap by 0.3 eV on average, and was up to about 1 eV too narrow in ionic ones.", "Coordinates of k are in the reciprocal axes of the conventional cell.", "The remaining notes are on the crystal's structure and ground state.", "The gap in r²SCAN+rVV10 is typically 20 to 30% too narrow, by our tests."], "values": {"refractive_index_at_long_wavelengths": 1.69, "electronic_permittivity": 2.85, "refractive_index_at_589_nm": 1.75, "refractive_index_at_589_nm_by_polarisation": {"along b": 1.72, "at 28° from a": 1.74, "at 44° from c": 1.79}, "birefringence_at_long_wavelengths": 0.054, "birefringence_at_589_nm": 0.068, "abbe_number": 14, "onset_of_direct_absorption_at_1_per_μm_eV": 3.16, "onset_above_band_gap_eV": 0.13, "onset_of_direct_absorption_at_10_per_μm_eV": 4.14, "direct_absorption_at_589_nm_per_μm": 0, "efficiency_of_an_ideal_solar_cell_0.5_μm_thick_by_direct_absorption_percent": 2.8}, "structure": {"cell": {"a": 7.68, "b": 4.976, "c": 10.698, "beta": 106.63}, "sites": [["Cs", "2e", 0.2006, 0.25, 0.4021], ["Cs", "2e", 0.7399, 0.25, 0.9562], ["Ge", "2e", 0.656, 0.25, 0.2949], ["H", "2e", 0.1084, 0.25, 0.1283], ["H", "2e", 0.6215, 0.25, 0.4364], ["H", "4f", 0.1951, 0.5197, 0.6631]], "relaxed_in": "r²SCAN+rVV10", "starting_structure": "a calculated one from the Alexandria database"}, "ground_state": {"method": "r²SCAN+rVV10", "program": "dft", "energy_above_hull_meV_per_atom": 74, "magnetic_order": "none"}, "notes_on_the_results": {"notes": ["Every transition is moved up by 0.75 eV, which makes the least direct gap 3.07 eV, as in HSE06. The band gap in HSE06 is 3.03 eV, and without phonons nothing is absorbed between the two.", "The transition across r²SCAN+rVV10's least direct gap, at a point near k = (0, 0.45, 0), is weak: its Kane energy 2|p|²/m is 0.11 eV, as a mean over polarisations. That is summed over the 2 transitions within about 0.03 eV of the lowest. The first transition at that point whose mean Kane energy is 1 eV or more lies 2.77 eV higher.", "Some polarisation reaches 1 per μm at 3.10 eV, and at 3.49 eV all of them do, a spread of 0.39 eV. The first polarisation lies nearly perpendicular to the bc plane and the last along b, 90° apart.", "Up to 10 eV, the mean ε₂, smoothed by 0.1 eV, has peaks of 2.5 at 4.7 eV, 2.0 at 5.8 eV, 2.9 at 7.1 eV and 2.6 at 8.2 eV.", "Sunlight (AM1.5G) offers 1.7 mA/cm² above the band gap of 3.03 eV, of which a film 500 nm thick on a mirror, with no reflection at its front, absorbs 1.1. With only the radiative loss of a perfect absorber with that gap, a film's efficiency would be 2.8%."]}, "run_times": {"this_property": ["HSE06 single point with band energies (14 atoms, 30 k-points, bands at 8 k-points): 18 s on 16 vCPUs (Intel Xeon).", "r²SCAN+rVV10 single point with independent-particle optics (14 atoms, 50 k-points, 106 bands, k·p interpolation between the k-points): 80 s on 4 vCPUs (Intel Xeon).", "r²SCAN+rVV10 single point with independent-particle optics (14 atoms, 50 k-points, 1 k-point for the optics, 26 empty bands): 49 s on 4 vCPUs (Intel Xeon).", "Together these used 13 vCPU-minutes."]}}